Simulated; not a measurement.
{"formula": "CuRh3O6", "space_group": "Cmmm", "property": "altermagnetism and spin splitting", "method": {"name": "r²SCAN+U (U = 3 eV on Cu)", "program": "dft", "known_error": "Its classing of a given order agreed with a second analysis for all 137 antiferromagnets in our tests, so it is as sure as the calculated order and structure."}, "notes": ["These values belong to the calculated collinear order, which may well not be the real one, and another order would have others.", "The remaining notes are on the crystal's structure and ground state.", "r²SCAN+U can choose the wrong magnetic order, or give one to a crystal that really has none."], "caution": "The crystal's structure or ground state is in some doubt; see the notes after the results.", "values": {"is_altermagnet": false, "largest_spin_moment_within_a_sphere_μB": 0.64}, "structure": {"cell": {"a": 7.229, "b": 9.929, "c": 3.031}, "sites": [["Cu", "2a", 0, 0, 0], ["Rh", "2b", 0.5, 0, 0], ["Rh", "4f", 0.25, 0.25, 0.5], ["O", "4j", 0, 0.1409, 0.5], ["O", "8p", 0.1823, 0.3633, 0]], "relaxed_in": "r²SCAN+U (U = 3 eV on Cu)", "starting_structure": "a calculated one from the Open Quantum Materials Database"}, "ground_state": {"method": "r²SCAN+U", "program": "dft", "energy_above_hull_meV_per_atom": 71, "magnetic_order": "antiferromagnetic", "kind_of_order_is_decided_in_this_method": false}, "notes_on_the_results": {"notes": ["In the calculated order, spins are opposed in all of the Cu–Cu pairs at 3.03 Å. The real crystal's pattern can be another.", "It isn't an altermagnet, since a translation takes one spin's atoms to the other's, which makes the two spins' bands the same at every k-point. None of the orders that were searched is one.", "The remaining notes are on the crystal's structure and ground state.", "The magnetic order is undecided, since the lowest states are too close to rank with confidence.", "The crystal comes out as a metal with its U, which suits insulators: a U favours moments, and an order of charges or orbitals that would open a gap can be missed."]}}